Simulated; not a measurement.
{"material": "amorphous GeO₂", "defect": "Y in place of Ge", "method": "These results are calculated by density functional theory, in the hybrid HSE06 unless a key names another functional. The film is modelled by 6 periodic cells, with no surface, which were chosen from 11 for a low energy and a wide gap. First the learned potential PET-MAD-S 1.6 quenched them from the melt at about 60 K/ps, with springs to keep hot anions from pairing. r²SCAN then aged each by keeping whichever of over 100 local disturbances lowered it, and r²SCAN+rVV10 relaxed it to zero stress. Plain r²SCAN then relaxed its atoms once more. Each site is a random Ge atom of a cell. The film only relaxes about the defect, and isn't melted or annealed with it, so an impurity that was there during growth may be bonded otherwise. Our plane-wave PAW DFT code relaxed each charge at fixed volume and spin, first in r²SCAN (500 eV) from distorted starts and from the neighbouring charges' structures, and then in HSE06 (450 eV) from the best of those, at the k-point (¼, ¼, ¼), with Γ too for the band edges. Spin–orbit coupling and zero-point motion are left out. Charged cells have Kumagai and Oba's correction, and vertical levels that of Gake et al., both in our own code, with the film's dielectric constants from perturbation theory in r²SCAN, at Γ in one to three of its cells.", "known_error": "In our tests, mostly on vacancies, H and main-group guests in oxides and nitrides, a site's thermodynamic level in HSE06 moved by 0.05 eV in VASP at the same structures (root mean square), by 0.2 in a cell four times as large, and by 0.2 with 60% more starts, which moved a mean of six sites by 0.1. Most hardly moved, and a few by 1 eV or more. Those starts moved HSE06's vertical levels by 0.4 eV, and formation energies in both HSE06 and r²SCAN by 0.2, apart from two sites in Si₃N₄. Where we compared them, HSE06's gaps of such cells lay from about 1.5 eV under measured ones (SiO₂ and AlN) to about 1 over (Nb₂O₅), so whether a level near an edge is in a real film's gap isn't settled.", "check_against_measurements": "In HSE06, eleven vertical levels in amorphous oxides were 0.9 eV from measured absorption, photoemission and detrapping energies (root mean square), which misses our bar of 0.6, though an absorption also has the attraction that these leave out. The error in a change was 1.2 eV, against 2.1 for predicting none. HSE06's thermodynamic levels in two silicate glasses failed against redox potentials in melts: under 80% of pairs were in order, and changes were worse than predicting none. A melt compensates each charge and these cells don't, and the errors follow the defect's charge, by about 1 eV for each unit.", "definitions": "A level is the Fermi level at which two relaxed charges are equal in energy, whatever barrier lies between them. A vertical level keeps the atoms of its first charge, and has no attraction between electron and hole. Each method's edges are its own highest filled and lowest empty levels of the same cell with nothing added. They can be tail states, and they and the film's own traps can lie on the miscoordinated atoms that a fast quench leaves. U is the level at which a charge gains an electron less that at which it loses one. It is given only at sites where every carrier is on or beside the defect, and the spin on the Y changes in both steps with no bond between anions made or broken, so its mean needn't be the difference of the mean levels. A carrier counts as spread if under about half of it lies in a sphere of 15 atoms' volume. So small a cell can't hold a shallow, hydrogen-like state. A state with no unpaired electron is spin-restricted. Each method has its own state of each charge, which is the lowest that it found, except that one with a spread carrier has to be 0.7 eV lower to count, and one with a carrier trapped elsewhere 0.5 eV. Charges that weren't tried can be lower, as the film itself can trap further carriers. A bond is any contact within 0.45 Å of the covalent radii's sum that no third atom bridges at over 80°. Formation energies have the Fermi level at the method's own valence edge, and exchange atoms with hcp Y and Ge. They leave out what the glass itself gained, where undoing the defect shows a gain. If the Y held all the change, its formal valence would be the charge plus 4. An atom's spin or share is that in its Voronoi cell.", "charges_tried": ["0", "−1"], "site": "2 of 6", "place_angstrom": [8.37, 11.04, 0.94], "bonds_of_the_Ge_that_was_there_in_r2scan": "O at 1.74, O at 1.74, O at 1.74, O at 1.75 Å", "the_host_cells_atoms_by_number_of_bonds_in_r2scan": {"Ge": {"4": 36}, "O": {"2": 72}}, "structure_before_relaxing_made_from_the_r2scan_host": {"lattice_angstrom": [[11.994, -0.055, -0.457], [-0.064, 13.009, -0.021], [-0.457, 0.013, 11.754]], "positions_angstrom": {"Ge1": [7.3, 2.34, 7.74], "Ge2": [1.09, 11.44, 0.11], "Ge3": [5.47, 3.15, 1.85], "Ge4": [3.83, 7.28, 7.82], "Ge5": [9.53, 8.63, 2.75], "Ge6": [8.11, 8.25, 7.25], "Ge7": [3.83, 7.45, 4.79], "Ge8": [6.72, 4.62, 4.1], "Ge9": [0.98, 6.2, 7.11], "Ge10": [3.81, 0.71, 3.23], "Ge11": [1.48, 1.6, 10.77], "Ge12": [1.47, 12.85, 5.11], "Ge13": [7.43, 9.04, 10.18], "Ge14": [3.12, 9.73, 11.31], "Ge15": [3.67, 4.79, 3.41], "Ge16": [11.74, 3.31, 0.39], "Ge17": [9.01, 2.86, 5.45], "Ge18": [10.55, 12.72, -0.31], "Ge19": [7.4, 6.18, 11.47], "Ge20": [4.8, 7.33, 10.65], "Ge21": [1.98, 1.33, 7.74], "Ge22": [4.63, 1.23, 11.28], "Ge23": [10.37, 5.74, 1.64], "Ge24": [10.98, 8.35, 5.73], "Ge25": [3.99, 10.48, 8.29], "Ge26": [5.05, 0.28, 8.36], "Ge27": [9.55, 2.2, 9.81], "Ge28": [11.16, 3.31, 3.51], "Ge29": [7.72, 5.34, 8.5], "Ge30": [1.89, 3.65, 5.6], "Ge31": [5.19, 11.58, 1.57], "Ge32": [1.78, 9.92, 6.02], "Ge33": [0.87, 13.34, 2.28], "Ge34": [10.55, 4.41, 7.74], "Ge35": [6.94, 7.78, 4.35], "O36": [7.86, 2.24, 9.4], "O37": [2.5, 1.13, 2.12], "O38": [5.7, 6.48, 11.89], "O39": [-1.41, 2.97, 9.07], "O40": [10.24, 8.97, 4.3], "O41": [6.8, 4.12, 2.42], "O42": [7.4, 3.29, 4.96], "O43": [4.49, 12.12, 3.08], "O44": [7.03, 4.07, 7.52], "O45": [4.67, 12.85, 0.51], "O46": [6.0, 2.44, 0.37], "O47": [1.86, 9.96, -0.32], "O48": [9.89, 4.22, 6.12], "O49": [8.22, 7.65, 10.91], "O50": [9.85, 2.27, 4.05], "O51": [0.22, 9.52, 6.7], "O52": [3.33, 0.41, 8.34], "O53": [7.82, 8.27, 2.91], "O54": [1.02, 1.81, 9.09], "O55": [7.39, 8.74, 5.74], "O56": [11.37, 11.22, -0.68], "O57": [2.59, 8.61, 5.21], "O58": [0.21, 3.27, 5.37], "O59": [2.58, 3.56, 4.01], "O60": [3.15, 2.06, 10.89], "O61": [9.46, 5.46, 8.6], "O62": [4.46, 10.11, 1.01], "O63": [5.26, 8.08, 3.99], "O64": [5.27, 11.62, 7.91], "O65": [11.98, 2.78, 2.06], "O66": [4.09, 4.27, 1.8], "O67": [0.99, 0.32, 6.7], "O68": [3.06, 6.42, 3.59], "O69": [5.6, 0.65, 9.97], "O70": [11.61, 5.08, 0.57], "O71": [0.65, 2.89, 11.63], "O72": [2.58, 10.77, 7.31], "O73": [4.51, 8.89, 7.85], "O74": [4.41, 6.71, 6.28], "O75": [2.59, 2.71, 6.87], "O76": [0.31, 13.44, 3.92], "O77": [5.04, 4.74, 4.51], "O78": [6.9, 11.31, 1.81], "O79": [9.74, 2.93, 11.39], "O80": [2.06, 7.32, 7.94], "O81": [3.62, 10.73, 9.97], "O82": [7.93, 9.41, 8.55], "O83": [9.83, 8.08, 7.01], "O84": [5.72, 8.79, 10.31], "O85": [9.55, 10.11, 1.82], "O86": [4.5, 6.4, 9.18], "O87": [2.08, 5.3, 6.12], "O88": [3.26, 7.99, 11.12], "O89": [7.21, 6.86, 7.81], "O90": [7.19, 5.08, 10.13], "O91": [11.65, 13.74, 0.64], "O92": [10.46, 4.89, 3.18], "O93": [1.53, 11.14, 4.8], "O94": [1.25, 11.67, 1.85], "O95": [-2.0, 0.58, 10.39], "O96": [11.81, 6.82, 5.54], "O97": [8.61, 1.74, 6.73], "O98": [5.07, 1.9, 3.04], "O99": [8.75, 5.49, 1.02], "O100": [12.15, 5.08, 7.77], "O101": [1.73, 12.87, -0.7], "O102": [9.11, 12.6, 0.67], "O103": [3.1, 0.61, 4.83], "O104": [7.48, 6.12, 4.56], "O105": [7.74, 10.5, 11.05], "O106": [5.89, 1.41, 7.34], "O107": [10.54, 7.45, 1.95], "Y108": [8.37, 11.04, 0.94]}}, "gap_in_hse06_ev": 5.3, "gap_in_r2scan_ev": 4.03, "levels": [{"charges": "0/−1", "above_valence_edge_in_hse06_ev": 1.93, "below_conduction_edge_in_hse06_ev": 3.38, "above_valence_edge_in_r2scan_ev": 1.12, "notes_on_hse06": ["Here the spin changes on the atoms beside the Y, and hardly on the Y itself."]}], "vertical_levels": [{"from_charge": "0", "to_charge": "−1", "above_valence_edge_in_hse06_ev": 4.06, "below_conduction_edge_in_hse06_ev": 1.24}, {"from_charge": "−1", "to_charge": "0", "above_valence_edge_in_hse06_ev": 0.57, "below_conduction_edge_in_hse06_ev": 4.74}], "states_in_hse06": [{"charge": "0", "unpaired_electrons": 1, "carriers": "on or beside the defect", "lowest_of_the_charges_tried_at_fermi_levels": "below 1.93 eV", "formation_energy_in_r2scan_ev": -2.06, "bonds_of_the_added_Y": "O at 2.05, O at 2.15, O at 2.16, O at 2.23, O at 2.49 Å", "atoms_with_most_spin": [{"atom": "O102", "spin": 0.58, "from_the_added_atom_angstrom": 2.2, "bonds": "Ge at 1.75, Y at 2.23 Å"}, {"atom": "O105", "spin": 0.41, "from_the_added_atom_angstrom": 2.2, "bonds": "Ge at 1.73, Y at 2.15 Å"}], "other_minima": [{"uncorrected_energy_over_this_in_hse06_ev": 0.53, "unpaired_electrons": 1}], "unpaired_electrons_tried_in_either_method": [1], "starts": {"HSE06": 3, "r²SCAN": 9}, "largest_force_ev_per_angstrom": 0.019, "relaxed_positions_of_atoms_that_moved_over_0.15_angstrom": {"Ge2": [1.06, 11.29, -0.04], "Ge3": [5.35, 3.26, 1.76], "Ge4": [4.04, 7.26, 7.93], "Ge5": [9.95, 8.54, 3.08], "Ge6": [8.15, 8.42, 7.39], "Ge7": [3.98, 7.6, 4.87], "Ge8": [6.78, 4.76, 3.96], "Ge9": [1.15, 6.02, 7.48], "Ge10": [3.46, 0.93, 3.14], "Ge12": [1.36, 12.97, 5.1], "Ge13": [7.57, 9.0, 10.37], "Ge15": [3.71, 5.02, 3.38], "Ge16": [11.6, 3.22, 0.35], "Ge18": [10.45, 12.42, -0.55], "Ge19": [7.53, 6.05, 11.47], "Ge20": [4.96, 7.36, 10.8], "Ge21": [1.88, 1.46, 7.68], "Ge24": [11.03, 8.33, 6.1], "Ge27": [9.47, 2.05, 9.79], "Ge29": [7.93, 5.37, 8.52], "Ge31": [4.89, 11.69, 1.81], "Ge33": [0.63, 13.07, 2.21], "Ge34": [10.69, 4.3, 7.77], "Ge35": [7.1, 7.97, 4.33], "O36": [7.79, 1.98, 9.36], "O37": [2.11, 1.1, 2.02], "O38": [5.86, 6.37, 11.93], "O39": [-1.57, 2.85, 9.02], "O40": [10.21, 7.86, 4.64], "O42": [7.47, 3.57, 4.97], "O43": [3.99, 12.3, 3.16], "O44": [7.22, 4.08, 7.58], "O45": [4.53, 12.91, 0.61], "O46": [5.85, 2.51, 0.29], "O47": [1.9, 9.87, -0.51], "O48": [10.08, 4.13, 6.13], "O49": [8.3, 7.45, 10.74], "O51": [0.16, 9.66, 6.26], "O52": [3.22, 0.47, 8.17], "O53": [8.1, 8.67, 3.02], "O56": [11.37, 11.0, -0.93], "O57": [2.76, 8.71, 5.4], "O58": [0.29, 3.06, 5.2], "O59": [2.59, 3.81, 3.95], "O61": [9.68, 5.49, 8.55], "O62": [4.22, 10.19, 1.19], "O63": [5.4, 8.26, 4.08], "O64": [5.12, 11.68, 7.85], "O65": [11.74, 2.58, 1.97], "O66": [4.1, 4.52, 1.74], "O67": [0.85, 0.46, 6.67], "O68": [3.17, 6.66, 3.62], "O69": [5.41, 0.59, 9.98], "O71": [0.46, 2.72, 11.59], "O72": [2.4, 10.49, 7.69], "O73": [4.63, 8.9, 8.0], "O75": [2.5, 2.89, 6.89], "O76": [0.12, 13.08, 3.88], "O77": [5.11, 4.93, 4.42], "O78": [6.51, 11.48, 2.26], "O79": [9.63, 2.82, 11.34], "O80": [2.33, 7.03, 8.25], "O81": [3.82, 10.7, 10.12], "O82": [7.75, 9.5, 8.71], "O83": [9.86, 8.73, 7.3], "O84": [5.87, 8.86, 10.7], "O85": [10.25, 10.16, 2.71], "O86": [4.85, 6.48, 9.28], "O87": [1.83, 5.42, 6.0], "O88": [3.41, 7.97, 11.26], "O89": [7.44, 6.87, 7.79], "O90": [7.44, 4.94, 10.13], "O91": [11.25, 13.34, 0.72], "O92": [10.63, 4.88, 3.2], "O93": [1.98, 11.35, 5.03], "O94": [1.18, 11.48, 1.7], "O95": [-1.94, 0.47, 10.27], "O96": [11.72, 6.87, 6.68], "O97": [8.48, 1.73, 6.61], "O98": [4.77, 2.05, 2.89], "O100": [12.4, 4.65, 7.91], "O101": [1.57, 12.8, -0.76], "O102": [8.83, 12.17, 0.08], "O103": [2.74, 1.07, 4.74], "O104": [7.57, 6.29, 4.21], "O105": [8.24, 10.03, 11.59], "Y108": [8.41, 10.83, 1.81]}}, {"charge": "−1", "unpaired_electrons": 0, "lowest_of_the_charges_tried_at_fermi_levels": "above 1.93 eV", "formation_energy_in_r2scan_ev": -0.94, "correction_included_in_hse06_ev": 0.2, "bonds_of_the_added_Y": "O at 2.08, O at 2.10, O at 2.10, O at 2.19, O at 2.73 Å", "unpaired_electrons_tried_in_either_method": [0], "starts": {"HSE06": 1, "r²SCAN": 7}, "largest_force_ev_per_angstrom": 0.018, "relaxed_positions_of_atoms_that_moved_over_0.15_angstrom": {"Ge4": [3.97, 7.26, 7.92], "Ge5": [9.9, 8.48, 3.03], "Ge6": [8.1, 8.44, 7.35], "Ge7": [3.96, 7.56, 4.86], "Ge8": [6.82, 4.73, 4.0], "Ge9": [1.07, 6.03, 7.5], "Ge10": [3.66, 0.93, 3.24], "Ge13": [7.5, 9.09, 10.34], "Ge15": [3.75, 4.95, 3.4], "Ge20": [4.89, 7.38, 10.79], "Ge21": [1.91, 1.47, 7.69], "Ge24": [10.98, 8.31, 6.07], "Ge27": [9.42, 2.05, 9.84], "Ge29": [7.89, 5.37, 8.48], "Ge31": [4.94, 11.63, 1.81], "Ge34": [10.66, 4.24, 7.81], "Ge35": [7.1, 7.93, 4.31], "O36": [7.75, 2.12, 9.4], "O37": [2.37, 1.26, 2.1], "O39": [-1.56, 2.78, 9.06], "O40": [10.19, 7.82, 4.61], "O42": [7.49, 3.47, 4.93], "O43": [4.11, 12.27, 3.21], "O44": [7.18, 4.09, 7.52], "O45": [4.59, 12.91, 0.66], "O48": [10.06, 4.08, 6.17], "O49": [8.23, 7.51, 10.68], "O51": [0.16, 9.6, 6.25], "O52": [3.23, 0.48, 8.19], "O53": [8.07, 8.55, 2.97], "O57": [2.75, 8.72, 5.33], "O58": [0.28, 3.12, 5.24], "O59": [2.63, 3.77, 4.01], "O61": [9.64, 5.41, 8.6], "O62": [4.16, 10.19, 1.18], "O63": [5.39, 8.17, 4.05], "O64": [5.1, 11.66, 7.86], "O65": [11.87, 2.63, 2.01], "O66": [4.14, 4.42, 1.79], "O67": [0.89, 0.48, 6.66], "O68": [3.17, 6.58, 3.63], "O69": [5.45, 0.55, 10.0], "O72": [2.38, 10.53, 7.61], "O75": [2.51, 2.92, 6.92], "O76": [0.24, 13.27, 3.84], "O77": [5.14, 4.89, 4.45], "O78": [6.54, 11.33, 2.23], "O80": [2.25, 7.07, 8.24], "O82": [7.63, 9.49, 8.64], "O83": [9.81, 8.77, 7.26], "O84": [5.77, 8.87, 10.62], "O85": [10.25, 10.08, 2.65], "O86": [4.75, 6.48, 9.28], "O87": [1.78, 5.45, 6.02], "O89": [7.45, 6.84, 7.69], "O90": [7.32, 5.0, 10.08], "O91": [11.75, 13.69, 0.44], "O93": [1.89, 11.33, 4.95], "O95": [-2.16, 0.43, 10.4], "O96": [11.63, 6.86, 6.73], "O97": [8.48, 1.7, 6.66], "O98": [4.98, 2.03, 3.03], "O100": [12.36, 4.64, 7.93], "O101": [1.73, 12.81, -0.85], "O102": [9.23, 12.71, 0.87], "O103": [2.9, 1.0, 4.83], "O104": [7.59, 6.24, 4.33], "O105": [8.07, 10.25, 11.4], "Y108": [8.49, 10.9, 1.64]}}]}